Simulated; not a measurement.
{"formula": "Zr4TiN5", "space_group": "I4/m", "property": "Bader charges", "method": {"name": "r²SCAN, with Bader's analysis of the density", "program": "our DFT code", "known_error": "In our tests on over 100 crystals, our DFT code's and VASP's mean charges of an element differed by 0.01 e in the median, and by about 0.3 e at most, in perchlorates, where our DFT code's match a calculation with all the electrons."}, "notes": ["A Bader charge is not an oxidation state: in a salt it's usually smaller, and in an alloy it also counts how the atoms share the space.", "Our own script averages the atoms' charges, and gives any maximum of the density on a bond between two like atoms of a non-metal or metalloid to those atoms.", "Electrons between the atoms, as in an electride, count as an atom's unless the density has a maximum there."], "structure": {"cell": {"a": 7.159, "c": 4.53}, "sites": [["Zr", "8h", 0.2014, 0.3979, 0], ["Ti", "2a", 0, 0, 0], ["N", "2b", 0, 0, 0.5], ["N", "8h", 0.0983, 0.705, 0]], "relaxed_in": "r²SCAN", "starting_structure": "a calculated one from the Alexandria database"}, "values": {"mean_charges_e": {"Zr": 2.01, "Ti": 1.73, "N": -1.96}, "mean_basin_volumes_Å3": {"Zr": 11.2, "Ti": 8.9, "N": 12.5}}, "ground_state": {"method": "r²SCAN", "program": "our DFT code", "energy_above_hull_meV_per_atom": 49, "magnetic_order": "none"}, "run_times": {"this_property": ["Our DFT code, r²SCAN single point with Bader charges (10 atoms, 768 k-points): 17 s on 4 vCPUs (AMD EPYC)."]}}